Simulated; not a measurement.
{"property": "capture of carriers at a defect's level", "host": "β-Ga₂O₃", "formula": "Ga2O3", "space_group": "C2/m", "defect": "C on a site of O next to Sn on a site of Ga", "symbol": "C_O–Sn_Ga", "level": "(+2/+1)", "lies_on": "site 2 of Ga's 2 kinds (6 O at a mean 2.00 Å in the crystal) and site 3 of O's 3 kinds (3 Ga at a mean 1.87 Å in the crystal)", "method": "Every value is calculated by DFT, and not measured, in our plane-wave PAW DFT code. Each is under its method's name: the screened hybrid HSE06; DD-r²SCAN, which is r²SCAN with a share of 1/ε∞ = 0.265 of unscreened exact exchange; the middle-range hybrid HISS; or plain r²SCAN, whose gap is too narrow. The cell has 170 sites, on r²SCAN's lattice, with one mean-value k-point and smooth cutoffs centred on 510 eV (HSE06 and HISS) and 540 eV (DD-r²SCAN and r²SCAN). Each charge's start came from a search of many sites, shapes and spins in r²SCAN and HSE06, on an earlier build. HSE06 relaxed those starts. To find two states that a downhill path joins, one charge's structure is then given the other charge and relaxed. Each method relaxed both states at those spins, and followed each along the line through the minima, with closed shells kept unpolarised. Lower electronic states were searched for at both minima's structures, and not at the other points. The points take a looser SCF tolerance than the default, which moved a test's energy by under 0.2 meV. Where the carrier leaves its orbital on the defect, the difference of the two curves is extended as a straight line. Levels have Kumagai and Oba's correction (Phys. Rev. B 89, 195205), and count from that method's own band edges. The ions beyond the cell are added, as a second vibration that a point charge displaces, to the relaxation energies, Huang–Rhys factors, light, barriers and cross-sections. Cross-sections follow Alkauskas, Yan and Van de Walle (Phys. Rev. B 90, 075202), on each method's anharmonic curves. All take HSE06's electron–phonon coupling with the bands within 26 meV of the edge, uncorrected for the cell's charge, and a point charge's Sommerfeld factor at HSE06's harmonic mean mass. That analysis is by our own code. There is no spin–orbit coupling, dispersion term, vibrational entropy or narrowing of the gap by vibrations.", "lab_check": {"result": "This kind missed most of the marks that were set before it was compared with measurements. Only its levels passed. The figures are HSE06's, mostly for Si, Ge and GaN, and no gate oxide or silicon nitride was checked.", "levels": "Passed in HSE06 and DD-r²SCAN, and missed in the other two. 55 of 57 were found, and missed by 0.13 eV on average (10% of the gap), and by up to 0.67. DD-r²SCAN's missed by 0.13, HISS's by 0.18 and r²SCAN's by 0.28. Differences within a host missed by 0.14 eV, which is 90% of their mean size, though those over 0.2 eV had the right sign in 93% of pairs. The only three in oxides (Ga₂O₃ and ZnO) were all about 0.4 eV too shallow (34 to 71% of their depth). HSE06's gaps of GaN and AlN are 8% too narrow, and the other hybrids' 5 to 16% too wide. Oxides' gaps may be further off.", "relaxation_energies": "Missed. 20 were too large by 0.17 eV on average (53% of the measured mean), as an offset and not a factor, and the other hybrids' were larger still. In GaN about 0.07 eV of that comes from how the measured ones are defined. Changes within a host were good to 28%, and those over 0.1 eV had the right sign in 96% of pairs. Ten phonon energies were 37% too low, largely as they leave out the ions beyond the cell.", "light": "Missed. All 16 energies were too low, by 0.45 eV on average (17%; DD-r²SCAN's missed by 12% and HISS's by 11%) and by up to 1.3 in ZnO, though changes over 0.2 eV within a host all had the right sign. Ten widths in GaN were within 11% on average, but their order was unreliable.", "cross_sections": "Missed badly. 30 of 44 got a value. The 16 that release under three times their relaxation energy were off by a median factor of 10, and by up to 10⁵. The other 14 were off by a median factor of about 6,000, and by up to 10¹⁰ or more, nearly all too low, as were all 7 at attractive centres.", "barriers": "Missed. The cross-sections' own had a value for only 11, which missed by 0.02 eV on average, or as much as their size. Of the 16 classical barriers on the curves, 8 were under 0.1 eV, and the rest were 0.12 to 2.3 eV. So a high barrier or a small cross-section here doesn't show that the real capture is slow."}, "known_error": "A random sample, of 69 levels of 25 defects, was repeated in HSE06 in a cell about twice as large, at one k-point. In gaps over 2 eV the levels moved by 0.3% of the gap on average, the relaxation energies by 1.5% of their mean and the barriers by 5% of theirs. In narrower gaps those were 1.3%, 7% and 27%, the last mostly in a few cases. Cross-sections typically moved under twofold, but at worst by over 10⁵ (in Ge). By the later, fuller set of those repeats, about one in nine distances between the minima, and one in seven Huang–Rhys factors, moved by 10% or more. Searching 26 crossings in all coordinates changed their barriers by about 20% of their mean, and lowered 5 by over 0.1 eV. In a small cell, VASP's HSE06 repeated 172 sums of the two relaxation energies to 0.3% of their mean in the wider gaps, and to 0.5% in the narrower. In one more it ended in another electronic state, and was 55% higher. A barrier that rests on an extended curve is rough. Searching 61 defects again, with three times the random moves, found a lower state at 7 of their 183 stable charges (4%).", "definitions": "Q is the mass-weighted distance along the straight line from the higher charge's minimum (x = 0) to the lower's (x = 1). A charge's relaxation energy is its energy at the other's structure above its own minimum. Its phonon energy is from the cell's curvature along Q about that minimum, and its Huang–Rhys factor counts the phonons in its relaxation. A barrier on the curves is the least classical energy at which the two states meet, with the carrier at its band's edge. Tunnelling or a crossing off the line can make a real activation energy far lower, and a repulsive centre's field adds to it. Marcus's is (released − λ)²/4λ, for the mean relaxation energy λ, where the two are within twofold. A capture is inverted if it releases more than the final charge's relaxation energy. Light's energies are vertical ones, between the level and that band's edge. They're given where they lie in the gap and both charges keep the carrier on the defect, and don't show that it glows. A width is at half height, for a Gaussian. It takes one vibration along the line for all those in the cell, and so is narrower than they would give wherever soft and stiff ones both take part. A cross-section is for direct capture by many phonons alone, into one final structure, and is the coefficient over √(3kT/m), with the density-of-states mass. It leaves out capture through excited or hydrogen-like states, other vibrations, Auger capture and light, so a real one can be far larger. The carrier is taken to be in its band, though many oxides trap holes by themselves. A host's atom between the sites, with an empty site beside it, has sometimes just swung aside by about 1 Å, with its bonds whole. A small v is a vacancy.", "notes_with_values_in_HSE06_unless_they_name_another_method": ["In this host HSE06 traps a hole with no defect, about 0.24 eV from its band's edge. So a defect binds one only by as much as its level is deeper than that.", "Some of these results are doubtful; see the notes after them."], "band_gap_eV": {"HSE06": 4.21, "DD-r²SCAN": 5.54, "HISS": 5.39, "r²SCAN": 3.02}, "level_above_valence_band_eV": {"HSE06": 1.17, "DD-r²SCAN": 1.92, "HISS": 1.78, "r²SCAN": 0.41}, "distance_between_the_minima_u½Å": {"HSE06": 2.48, "DD-r²SCAN": 2.49, "HISS": 2.5, "r²SCAN": 2.38}, "longest_move_of_an_atom_Å": {"HSE06": 0.13, "DD-r²SCAN": 0.13, "HISS": 0.13, "r²SCAN": 0.13}, "part_of_each_relaxation_energy_from_ions_beyond_the_cell_eV": 0.3, "states": [{"charge": 2, "net_spin_μB": 1, "structure_in_HSE06": "One C lies 0.72 Å from a 3-fold site of O, with 1 O at 1.41 Å, 2 Ga at 2.08 to 2.09 Å and 1 Sn at 2.13 Å. One Sn lies on a 6-fold site of Ga, with 5 O at 2.02 to 2.18 Å and 1 C at 2.13 Å. Those two atoms are 2.13 Å apart.", "relaxation_is_a_rough_one_from_an_extended_curve_in": "r²SCAN", "relaxation_energy_eV": {"HSE06": 1.12, "DD-r²SCAN": 1.23, "HISS": 1.26, "r²SCAN": 0.96}, "phonon_energy_meV": {"HSE06": 34, "DD-r²SCAN": 36, "HISS": 36, "r²SCAN": 33}, "Huang_Rhys_factor": {"HSE06": 28.0, "DD-r²SCAN": 30.0, "HISS": 30.0, "r²SCAN": 24.0}}, {"charge": 1, "net_spin_μB": 0, "structure_in_HSE06": "One C lies 0.64 Å from a 3-fold site of O, with 1 O at 1.54 Å, 2 Ga at 1.95 Å and 1 Sn at 2.09 Å. One Sn lies on a 6-fold site of Ga, with 5 O at 2.04 to 2.20 Å and 1 C at 2.09 Å. Those two atoms are 2.09 Å apart.", "relaxation_energy_eV": {"HSE06": 1.24, "DD-r²SCAN": 1.32, "HISS": 1.35, "r²SCAN": 1.14}, "phonon_energy_meV": {"HSE06": 36, "DD-r²SCAN": 37, "HISS": 38, "r²SCAN": 35}, "Huang_Rhys_factor": {"HSE06": 30.0, "DD-r²SCAN": 31.0, "HISS": 31.0, "r²SCAN": 28.0}}], "electron_capture": {"reaction": "C_O–Sn_Ga(+2) + e⁻ → C_O–Sn_Ga(+1)", "centre": "attractive", "energy_released_eV": {"HSE06": 3.04, "DD-r²SCAN": 3.62, "HISS": 3.62, "r²SCAN": 2.62}, "Marcus's_barrier_eV": {"HSE06": 0.73, "DD-r²SCAN": 1.08, "HISS": 1.02, "r²SCAN": 0.58}, "emitted_light_eV": {"HSE06": 1.8, "DD-r²SCAN": 2.3, "HISS": 2.27, "r²SCAN": 1.47}, "its_width_at_0_K_eV": {"HSE06": 0.57, "DD-r²SCAN": 0.59, "HISS": 0.59, "r²SCAN": 0.55}, "absorbed_light_that_frees_the_carrier_eV": {"HSE06": 4.16, "DD-r²SCAN": 4.85, "HISS": 4.88}, "doubts_on_the_cross_section": "The coupling along the line is very weak, as it is where symmetry forbids it, so other vibrations, or a band just past the edge, may carry the capture. With the coupling at C_O–Sn_Ga(+2) instead, HSE06 gives 1.8e-23 cm². An attractive centre often captures much faster through its hydrogen-like states.", "direct_multiphonon_cross_section_at_300_K_cm²": {"HSE06": "under 1e-24", "DD-r²SCAN": "under 1e-24", "HISS": "under 1e-24", "r²SCAN": "under 1e-24"}, "in_HSE06": {"coupling_eV_per_u½Å": 0.0, "coupling_taken_at": "C_O–Sn_Ga(+1)", "Sommerfeld_factor_at_300_K": 15.0}}, "hole_capture": {"reaction": "C_O–Sn_Ga(+1) + h⁺ → C_O–Sn_Ga(+2)", "centre": "repulsive", "energy_released_eV": {"HSE06": 1.17, "DD-r²SCAN": 1.92, "HISS": 1.78, "r²SCAN": 0.41}, "barrier_rests_on_an_extended_curve_in": "HSE06, DD-r²SCAN and HISS", "barrier_on_the_curves_eV": {"HSE06": 0.0, "HISS": 0.06, "r²SCAN": 0.09}, "Marcus's_barrier_eV": {"HSE06": 0.0, "DD-r²SCAN": 0.08, "HISS": 0.04, "r²SCAN": 0.1}, "emitted_light_eV": {"DD-r²SCAN": 0.69, "HISS": 0.51}, "its_width_at_0_K_eV": {"DD-r²SCAN": 0.54}, "absorbed_light_that_frees_the_carrier_eV": {"HSE06": 2.41, "DD-r²SCAN": 3.24, "HISS": 3.12, "r²SCAN": 1.55}, "doubts_on_the_cross_section": "A point charge overstates the repulsion of so heavy or weakly screened a carrier.", "direct_multiphonon_cross_section_at_300_K_cm²": {"HSE06": 2.3e-19, "DD-r²SCAN": 1.6e-20, "HISS": 5.4e-20, "r²SCAN": 7.3e-21}, "its_range_among_the_hybrids_in_decades": 1.2, "in_HSE06": {"coupling_eV_per_u½Å": 0.025, "coupling_taken_at": "C_O–Sn_Ga(+2)", "Sommerfeld_factor_at_300_K": 1.4e-05, "coefficient_at_300_K_cm³_per_s": 1.4e-12, "cross_section_cm²": {"150 K": 8.9e-21, "450 K": 9.9e-19}, "its_activation_energy_near_300_K_eV": 0.1}}, "agreement_between_methods": {"the_level_lies": {"in the gap's lower half": "HSE06, DD-r²SCAN, HISS and r²SCAN"}, "the_lower_barrier_on_the_curves_is": {"the hole's": "HSE06, DD-r²SCAN, HISS and r²SCAN"}, "the_electron's_capture_is": {"inverted": "HSE06, DD-r²SCAN, HISS and r²SCAN"}, "the_hole's_capture_is": {"inverted": "HSE06, DD-r²SCAN and HISS", "not inverted": "r²SCAN"}, "range_of_λ_among_the_hybrids_as_percent_of_its_mean": 10}, "atoms_in_HSE06": {"orbital_that_takes_the_carrier": "By Löwdin's projections at x = 0.5 and one k-point, which can make like atoms differ, it has 51% on C1 (mostly p), 8% on Ga2 (mostly p), 7% on Ga1 (mostly p) and 7% on O1 (mostly p), and 2% on the half of the atoms that is furthest from the defect.", "bonds_and_near_distances_that_change_most_Å_from_+2_to_+1": ["Ga2–C1 2.089 → 1.947", "O1–C1 1.410 → 1.544", "Ga1–C1 2.077 → 1.946", "Ga4–O1 2.067 → 1.986", "Ga3–O1 2.059 → 1.980", "Ga5–O1 2.318 → 2.245"], "columns": "atom | place at x = 0, in Å from the defect's middle | move to x = 1, in Å | moments at x = 0 and 1, in μB | Bader charges likewise", "nearest_atoms": ["C1 | -1.05 0.01 0.19 | -0.03 0.00 -0.09 | 0.48 0.00 | -0.37 -0.80", "Sn1 | 1.05 -0.01 -0.19 | -0.06 0.00 0.00 | 0.03 0.00 | 2.41 2.37", "O1 | -1.32 0.00 1.58 | -0.01 0.00 0.04 | 0.11 0.00 | -1.24 -1.20", "O2 | 1.35 -1.60 -1.39 | 0.02 -0.01 0.00 | 0.00 0.00 | -1.33 -1.33", "O3 | 1.34 1.60 -1.39 | 0.03 0.01 0.00 | 0.00 0.00 | -1.33 -1.33", "O4 | 2.96 0.00 0.48 | -0.04 0.00 0.00 | 0.00 0.00 | -1.34 -1.34", "Ga1 | -2.06 1.53 -0.79 | 0.12 0.00 0.06 | 0.08 0.00 | 1.85 1.80", "Ga2 | -2.05 -1.54 -0.79 | 0.12 0.01 0.06 | 0.09 0.00 | 1.85 1.80", "O5 | 0.92 -1.62 1.26 | -0.01 -0.02 0.01 | 0.00 0.00 | -1.34 -1.35", "O6 | 0.92 1.61 1.27 | -0.01 0.02 0.01 | 0.01 0.00 | -1.34 -1.35", "Ga3 | -0.43 -1.61 2.50 | -0.06 0.04 -0.03 | 0.01 0.00 | 1.97 1.97", "Ga4 | -0.44 1.62 2.51 | -0.05 -0.04 -0.03 | 0.01 0.00 | 1.97 1.97", "Ga5 | -3.62 0.00 1.86 | 0.05 0.00 -0.03 | 0.00 0.00 | 2.03 2.03"]}, "curves_in_HSE06": {"columns": "x | Q in u½Å | the cell's energy in eV above its own minimum, of C_O–Sn_Ga(+2) | of C_O–Sn_Ga(+1). Brackets mark a point that the curve leaves out, as one charge's electrons are changing their state there or before it, and a dash one that wasn't obtained.", "points": ["-1.67 | -4.14 | 2.615 | (6.266)", "-1.24 | -3.08 | 1.410 | 4.633", "-0.82 | -2.04 | 0.607 | 3.085", "-0.41 | -1.01 | 0.145 | 1.847", "0.00 | 0.00 | 0.000 | 0.942", "0.25 | 0.62 | 0.054 | 0.533", "0.50 | 1.24 | 0.212 | 0.238", "0.75 | 1.86 | 0.472 | 0.060", "1.00 | 2.48 | 0.825 | 0.000", "1.38 | 3.43 | (1.397) | 0.142", "1.79 | 4.43 | – | 0.602", "2.20 | 5.45 | – | 1.401", "2.63 | 6.52 | – | 2.599"]}, "host_crystal": {"primitive_cell_Å": ["0.0000 3.0398 0.0000", "-1.3888 0.0000 5.6410", "6.1283 -1.5199 0.0022"], "supercell_matrix": [[-2, -2, -1], [-4, 1, 0], [1, -1, -2]], "nearest_image_Å": 12.6, "means_over_directions_in_r²SCAN": {"optical_permittivity": 3.78, "static_permittivity": 11.0, "mean_longitudinal_optical_phonon_meV": 80}, "masses_of_one_band_and_valley_in_HSE06": {"electron": {"density_of_states": 0.27, "harmonic_mean": 0.27}, "hole": {"density_of_states": 3.7, "harmonic_mean": 3.6}}}, "notes_on_the_results": {"notes_with_values_in_HSE06_unless_they_name_another_method": ["This C_O–Sn_Ga(+2) lies 0.26 eV above the lowest that was found at that charge, which lies on site 1 of O's 3 kinds (3 Ga at a mean 1.91 Å in the crystal) and site 2 of Ga's 2 kinds (6 O at a mean 2.00 Å in the crystal). The level between the two charges' lowest states, which needs a change of site, is at 1.44 eV from the valence band's edge.", "C_O–Sn_Ga(+2) is never the lowest charge (a negative U), by at least 0.57 eV: +5 and +1 are equal at 2.00 eV from the valence band's edge, though their lowest states and its own aren't all on one kind of site.", "In the search for starts this pair at +2 lay above its separated parts at every Fermi level, so there it isn't bound, and would last only while they can't move."]}, "run_times": ["HSE06 relaxation and search for lower electronic states in our DFT code, 4 runs (170 atoms): 22 to 34 s each on one H100.", "HSE06 in our DFT code: both charges' relaxations, the points of both curves, and the searches for lower electronic states (170 atoms): 204 s on one H100.", "HSE06 relaxation of the perfect supercell, and band edges in the primitive cell, in our DFT code (170 atoms): 19 s on one H200.", "HSE06 electron–phonon couplings with the band edges in our DFT code (170 atoms): 172 s on one H100.", "DD-r²SCAN in our DFT code: both charges' relaxations, the points of both curves, and the searches for lower electronic states (170 atoms): 259 s on one H100.", "DD-r²SCAN relaxation of the perfect supercell, and band edges in the primitive cell, in our DFT code (170 atoms): 17 s on one H200.", "HISS in our DFT code: both charges' relaxations, the points of both curves, and the searches for lower electronic states (170 atoms): 326 s on one H100.", "HISS relaxation of the perfect supercell, and band edges in the primitive cell, in our DFT code (170 atoms): 51 s on one H200.", "r²SCAN in our DFT code: both charges' relaxations, the points of both curves, and the searches for lower electronic states (170 atoms): 1,656 s on 32 vCPUs (Intel Xeon Platinum 8488C).", "r²SCAN relaxation of the perfect supercell, and band edges in the primitive cell, in our DFT code (170 atoms): 20 s on 32 vCPUs (AMD EPYC)."]}